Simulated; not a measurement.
{"subject": "A step of wet etching: the Si–C bond of Si(OH)₃–CH₃, attacked in water by HF, with 2 further water molecules", "context": "The cluster is a free molecule that stands for one site of a low-k organosilicate, with no lattice to hold it. The etchant is met in dilute HF. Clusters and etchants are crossed systematically, so this needn't be a workable etch, and one step's rate isn't a film's etch rate.", "cluster_smiles": "O[Si:1](O)(O)[CH3:2]", "etchant_smiles": "[FH:3]", "numbered_atoms": "1 is the centre, 2 leaves it, and 3 or an atom like it attacks. Protons on N, O, S and halogens are free to move, so the names are of the starting forms.", "total_charge": 0, "method": {"search": "A learned potential (OrbMol-v2), with a correction for the solvent that we fitted to DFT, searched at random for the complexes, intermediates and saddles, with protons passing directly or by way of the other molecules. It kept only paths on which the named etchant breaks the named bond, though a water may bind the centre too, and which leave the cluster's other bonds whole. So an attack by another of the molecules, on another bond or on a capping group may be faster. Most of that search ran on a quicker network that we taught to copy the potential, which then refined the lowest. All structures are closed shells, so no path by way of radicals, or of the solid's own electrons and holes, was searched.", "structures_and_vibrations": "B3LYP-D4 in PySCF, in a C-PCM continuum of water with SMD's radii (but at least 2 Å for metals), then converged the lowest candidates, followed each saddle downhill to both its ends by relaxations in short steps, and gave the vibrations, by differences of its forces. Its basis is def2-SVP on H to F, and def2-TZVP on heavier atoms without the main groups' f functions, with diffuse functions on N, chalcogens and halogens. Every structure, vibration and energy here is from DFT or beyond. ", "energies": "Final energies are single points by PySCF, in the def2-TZVPD basis with density fitting, in SMD's continuum of water at 25 °C, with SMD18's radii for Br and I and at least 2 Å for each metal. Elements past Kr have def2's scalar-relativistic core potentials, and there is no other relativity, no spin–orbit coupling and no counterpoise correction. The second continuum is C-PCM, with 1.2 times the van der Waals radii (1.32 Å for H, and at least 2.4 Å for metals) and no surface tensions. The values in a vacuum are on the same structures. There most ions with two or more negative charges don't bind their last electrons, which only the basis holds in. CCSD(T) is a composite estimate of its basis limit in a vacuum, with ωB97M-V's solvation energy added: Hartree–Fock in quadruple zeta, MP2's correlation extrapolated from triple and quadruple zeta (both by PySCF), and Psi4's DLPNO-CCSD(T) less its local MP2 in triple zeta, with its normal cut-offs, but for a tight one on pairs and looser ones on triples. The bases are jun-cc-pV(n+d)Z for H, B to F and Al to Cl, cc-pwCVnZ for the d block, and aug-cc-pwCVnZ less its highest diffuse shell for the heavier p block, with core potentials from Cu on. The d block's outer cores and the heavier p block's d shells are correlated, and other cores are frozen. On 14 small reactions of ours, the local approximation was 0.014 eV (0.6% of their mean size) from canonical CCSD(T) on average, and at most 0.04 eV (3%), and bound every complex a little too weakly.", "charges_and_bond_orders": "Charges, Wiberg's bond orders (both in intrinsic atomic orbitals) and frontier levels are ωB97M-V's in SMD. Atoms are numbered by their lines in that point's own structure, and angles are in degrees.", "free_energies": "A free energy adds to each method's energy the zero-point and thermal terms of a rigid rotor and harmonic oscillator, with Grimme's free-rotor entropy for soft modes, at 1 mol/L. Each state is the lowest arrangement that was found for it, with no symmetry number or entropy of conformers, so values are for one bond. Changes of conformer and of hydrogen bonds, the moves of protons away from an intermediate's centre or within the reactants' and products' complexes, and a metal's uptake of water are all taken to be fast.", "barriers_and_rates": "The barrier is the largest rise in free energy along the path, from the separate reactants, their complex, or any intermediate that is reached before that rise's top. B3LYP-D4, with estimated thermal terms, judges which minima off the path are so reached. But where such a minimum seemed deep enough to raise the barrier, and its way in lay within about 30 kJ/mol of that top, ωB97M-V at 25 °C settles it for all methods. Every method's barrier is along the path that is lowest by ωB97M-V, which needn't be its own lowest. Rates are Eyring's, with no tunnelling or recrossing. The continuum is that of pure water at 25 °C at every temperature, which is a rough stand-in for a hot or concentrated bath, and its own entropy is counted in the energy. Bringing molecules together costs a gas's entropy here, so a barrier from the separate reactants probably grows too fast with temperature, by roughly 15 kJ/mol in 100 K, and these rates give no reliable activation energy."}, "known_errors": "These calculations missed their check against measurements, in every method. On 31 measured rates of molecules in water, ωB97M-V's barriers are 13 kJ/mol (17%) off on average, which is over a hundredfold in rate. It orders 49 of 53 clearly different pairs of molecules' rates rightly, but its differences are about as far off as the measured ones are large. Against 19 etch rates of Si, Ge and their compounds, each taken as one site's barrier, it's 27 kJ/mol (30%) off, and orders only 16 of 21 clear pairs rightly, so it doesn't predict selectivities. Its 22 activation energies are 30 kJ/mol (51%) too low on average. No molecule tested an oxidation, fluoride's attack on Si, or any bond of Si or Ge but Si–O, and nothing tested HfO₂, ZrO₂, a low-k film or any III–V compound but AlN. In our own tests, three new searches in place of the one, with an earlier and less thorough way of following them up, moved 102 barriers by 4 kJ/mol (6%) on average, 13 of them by over 10, and by at most 26. Converging and vibrating the structures again in a triple-zeta basis on every atom moved 21 smaller cases' barriers by 1.2 kJ/mol (1.4%) on average, and by at most 4. The forces leave out the grid's response. Adding it, on a finer grid, moved 34 structures' free energies by 0.3 kJ/mol on average (0.4% of a typical barrier), and by at most 3.", "separate_reactants": {"about": "The zero of every level is the cluster alone at 1 mol/L, and the etchant together with its waters at 1 mol/L, each in the continuum.", "cluster": {"centre": "Si2", "centre's_charge": 1.86, "centre's_neighbours": [{"atoms": "Si2–C1", "group": "CH₃, which leaves", "length_ang": 1.842, "bond_order": 0.79, "charge": -0.95}, {"atoms": "Si2–O3", "group": "OH", "length_ang": 1.65, "bond_order": 0.74, "charge": -0.92, "hydrogen_bonds_accepted": 0, "angle_from_the_leaving_atom": 114}, {"atoms": "Si2–O4", "group": "OH", "length_ang": 1.65, "bond_order": 0.74, "charge": -0.92, "hydrogen_bonds_accepted": 0, "angle_from_the_leaving_atom": 114}, {"atoms": "Si2–O5", "group": "OH", "length_ang": 1.651, "bond_order": 0.75, "charge": -0.92, "hydrogen_bonds_accepted": 0, "angle_from_the_leaving_atom": 106}], "highest_filled_eV": -11.13, "lowest_empty_eV": 0.699}, "etchant_with_its_waters": {"molecules": "HF + 2 H₂O", "highest_filled_eV": -11.916}}, "mechanism": "associative: the centre takes a new group, and the bond breaks afterwards", "lowest_path_found": [{"point": "the reactants' complex", "molecules": "SiCH₆O₃ + HF + 2 H₂O", "free_energy_at_25_C_kJ_per_mol": {"ωB97M-V": 22.3, "PBE0-D3(BJ)": 18.9, "r²SCAN-D4": 15.5, "LC-ωPBE-D3(BJ)": 25.6, "CCSD(T)": 26.0, "ωB97M-V in C-PCM": 24.0}, "energy_without_thermal_terms_by_ωB97M-V_kJ_per_mol": -36.0, "centre": "Si2", "centre's_charge": 1.84, "centre's_neighbours": [{"atoms": "Si2–C5", "group": "CH₃, which leaves", "length_ang": 1.84, "bond_order": 0.82, "charge": -0.94}, {"atoms": "Si2–O1", "group": "OH", "length_ang": 1.637, "bond_order": 0.78, "charge": -0.93, "hydrogen_bonds_accepted": 0, "angle_from_the_leaving_atom": 109}, {"atoms": "Si2–O3", "group": "OH", "length_ang": 1.648, "bond_order": 0.76, "charge": -0.93, "hydrogen_bonds_accepted": 0, "angle_from_the_leaving_atom": 108}, {"atoms": "Si2–O4", "group": "OH", "length_ang": 1.671, "bond_order": 0.69, "charge": -0.89, "hydrogen_bonds_accepted": 1, "angle_from_the_leaving_atom": 113}]}, {"point": "saddle 1", "what": "Between the two ends of its descents, Si2–F6 forms, H15 moves from F6 to O7 and H16 moves from O7 to O8.", "unstable_mode_per_cm": "530i", "that_mode_mostly_changes": ["O8–H16", "O7–H16"], "free_energy_at_25_C_kJ_per_mol": {"ωB97M-V": 76.1, "PBE0-D3(BJ)": 75.5, "r²SCAN-D4": 63.9, "LC-ωPBE-D3(BJ)": 79.6, "CCSD(T)": 86.3, "ωB97M-V in C-PCM": 89.1}, "energy_without_thermal_terms_by_ωB97M-V_kJ_per_mol": 15.0, "centre": "Si2", "centre's_charge": 1.82, "centre's_neighbours": [{"atoms": "Si2–C5", "group": "CH₃, which leaves", "length_ang": 1.871, "bond_order": 0.76, "charge": -0.93}, {"atoms": "Si2–O1", "group": "OH", "length_ang": 1.685, "bond_order": 0.71, "charge": -0.92, "hydrogen_bonds_accepted": 0, "angle_from_the_leaving_atom": 124}, {"atoms": "Si2–O3", "group": "OH", "length_ang": 1.714, "bond_order": 0.64, "charge": -0.86, "hydrogen_bonds_accepted": 1, "angle_from_the_leaving_atom": 117}, {"atoms": "Si2–O4", "group": "OH", "length_ang": 1.739, "bond_order": 0.61, "charge": -0.96, "hydrogen_bonds_accepted": 0, "angle_from_the_leaving_atom": 96}, {"atoms": "Si2–F6", "group": "F", "length_ang": 1.891, "bond_order": 0.35, "charge": -0.63, "hydrogen_bonds_accepted": 1, "angle_from_the_leaving_atom": 87}], "other_changing_bonds": [{"atoms": "F6–H15", "length_ang": 1.505, "bond_order": 0.16}, {"atoms": "O7–H16", "length_ang": 1.193, "bond_order": 0.43}, {"atoms": "O8–H16", "length_ang": 1.227, "bond_order": 0.4}]}, {"point": "intermediate 1", "what": "an adduct", "molecules": "SiCH₆O₃F⁻ + H₃O⁺ + H₂O", "free_energy_at_25_C_kJ_per_mol": {"ωB97M-V": 70.2, "PBE0-D3(BJ)": 68.5, "r²SCAN-D4": 57.9, "LC-ωPBE-D3(BJ)": 72.8, "CCSD(T)": 79.2, "ωB97M-V in C-PCM": 78.1}, "energy_without_thermal_terms_by_ωB97M-V_kJ_per_mol": 4.3, "centre": "Si2", "centre's_charge": 1.83, "centre's_neighbours": [{"atoms": "Si2–C5", "group": "CH₃, which leaves", "length_ang": 1.874, "bond_order": 0.76, "charge": -0.93}, {"atoms": "Si2–O1", "group": "OH", "length_ang": 1.732, "bond_order": 0.6, "charge": -0.83, "hydrogen_bonds_accepted": 1, "angle_from_the_leaving_atom": 119}, {"atoms": "Si2–O3", "group": "OH", "length_ang": 1.771, "bond_order": 0.54, "charge": -0.9, "hydrogen_bonds_accepted": 1, "angle_from_the_leaving_atom": 94}, {"atoms": "Si2–O4", "group": "OH", "length_ang": 1.689, "bond_order": 0.71, "charge": -0.92, "hydrogen_bonds_accepted": 0, "angle_from_the_leaving_atom": 124}, {"atoms": "Si2–F6", "group": "F", "length_ang": 1.779, "bond_order": 0.45, "charge": -0.68, "hydrogen_bonds_accepted": 0, "angle_from_the_leaving_atom": 91}]}, {"point": "saddle 2", "what": "Between the two ends of its descents, Si2–C5 breaks and H16 moves from O7 to C5.", "unstable_mode_per_cm": "1325i", "that_mode_mostly_changes": ["O7–H16", "C5–H16"], "free_energy_at_25_C_kJ_per_mol": {"ωB97M-V": 167.6, "PBE0-D3(BJ)": 165.8, "r²SCAN-D4": 149.8, "LC-ωPBE-D3(BJ)": 173.7, "CCSD(T)": 179.2, "ωB97M-V in C-PCM": 172.3}, "energy_without_thermal_terms_by_ωB97M-V_kJ_per_mol": 106.6, "centre": "Si2", "centre's_charge": 1.88, "centre's_neighbours": [{"atoms": "Si2–C5", "group": "CH₃, which leaves", "length_ang": 2.13, "bond_order": 0.42, "charge": -0.93}, {"atoms": "Si2–O1", "group": "OH", "length_ang": 1.671, "bond_order": 0.71, "charge": -0.92, "hydrogen_bonds_accepted": 0, "angle_from_the_leaving_atom": 85}, {"atoms": "Si2–O3", "group": "OH", "length_ang": 1.686, "bond_order": 0.68, "charge": -0.89, "hydrogen_bonds_accepted": 1, "angle_from_the_leaving_atom": 89}, {"atoms": "Si2–O4", "group": "OH", "length_ang": 1.678, "bond_order": 0.69, "charge": -0.91, "hydrogen_bonds_accepted": 0, "angle_from_the_leaving_atom": 93}, {"atoms": "Si2–F6", "group": "F", "length_ang": 1.73, "bond_order": 0.5, "charge": -0.65, "hydrogen_bonds_accepted": 0, "angle_from_the_leaving_atom": 176}], "other_changing_bonds": [{"atoms": "C5–H16", "length_ang": 1.392, "bond_order": 0.39}, {"atoms": "O7–H16", "length_ang": 1.258, "bond_order": 0.39}]}, {"point": "the products' complex", "molecules": "SiH₃O₃F + CH₄ + 2 H₂O", "free_energy_at_25_C_kJ_per_mol": {"ωB97M-V": -93.7, "PBE0-D3(BJ)": -86.9, "r²SCAN-D4": -100.1, "LC-ωPBE-D3(BJ)": -84.6, "CCSD(T)": -97.1, "ωB97M-V in C-PCM": -92.1}, "energy_without_thermal_terms_by_ωB97M-V_kJ_per_mol": -141.7, "centre": "Si2", "centre's_charge": 2.0, "centre's_neighbours": [{"atoms": "Si2–C5", "group": "CH₄, which leaves", "length_ang": 3.76, "bond_order": 0, "charge": -0.67}, {"atoms": "Si2–O1", "group": "OH", "length_ang": 1.631, "bond_order": 0.75, "charge": -0.92, "hydrogen_bonds_accepted": 0}, {"atoms": "Si2–O3", "group": "OH", "length_ang": 1.614, "bond_order": 0.8, "charge": -0.94, "hydrogen_bonds_accepted": 0}, {"atoms": "Si2–O4", "group": "OH", "length_ang": 1.618, "bond_order": 0.79, "charge": -0.94, "hydrogen_bonds_accepted": 0}, {"atoms": "Si2–F6", "group": "F", "length_ang": 1.614, "bond_order": 0.61, "charge": -0.6, "hydrogen_bonds_accepted": 0}], "imaginary_modes_counted_as_real_per_cm": ["46i"]}], "barrier": {"at_25_C_kJ_per_mol": {"ωB97M-V": 167.6, "PBE0-D3(BJ)": 165.8, "r²SCAN-D4": 149.8, "LC-ωPBE-D3(BJ)": 173.7, "CCSD(T)": 179.2, "ωB97M-V in C-PCM": 172.3}, "range_over_the_methods_kJ_per_mol": 29.4, "that_range_as_percent_of_ωB97M-V's_barrier": 18, "by_ωB97M-V_it_runs": "from the separate reactants to saddle 2", "its_parts_by_ωB97M-V_kJ_per_mol": {"energy_in_a_vacuum": 58.1, "the_continuum": 48.5, "zero_point_energy": 6.9, "thermal_enthalpy": -4.7, "minus_T_times_entropy": 58.9}, "the_same_rise_by_the_structures'_B3LYP-D4_kJ_per_mol": 191.7}, "rates": [{"celsius": 25, "barrier_by_ωB97M-V_kJ_per_mol": 167.6, "log10_of_the_rate_per_second_with_1_mol_per_L_of_etchant": {"ωB97M-V": -16.6, "PBE0-D3(BJ)": -16.3, "r²SCAN-D4": -13.5, "LC-ωPBE-D3(BJ)": -17.6, "CCSD(T)": -18.6, "ωB97M-V in C-PCM": -17.4}, "log10_of_the_dilute_rate_constant_from_the_separate_reactants_by_ωB97M-V_L_per_mol_s": -16.6}, {"celsius": 80, "barrier_by_ωB97M-V_kJ_per_mol": 178.5, "log10_of_the_rate_per_second_with_1_mol_per_L_of_etchant": {"ωB97M-V": -13.5, "PBE0-D3(BJ)": -13.3, "r²SCAN-D4": -10.9, "LC-ωPBE-D3(BJ)": -14.4, "CCSD(T)": -15.2, "ωB97M-V in C-PCM": -14.2}}], "another_path": {"mechanism": "associative: the centre takes a new group, and the bond breaks afterwards", "points": ["the reactants' complex", {"point": "saddle 3", "what": "Between the two ends of its descents, Si2–F6 forms, H9 moves from F6 to O1, H16 moves from O8 to O3, H17 moves from O1 to O7 and H19 moves from O7 to O8.", "unstable_mode_per_cm": "181i", "that_mode_mostly_changes": ["Si2–F6"], "free_energy_at_25_C_kJ_per_mol": {"ωB97M-V": 103.6, "PBE0-D3(BJ)": 102.2, "r²SCAN-D4": 94.1, "LC-ωPBE-D3(BJ)": 106.2, "CCSD(T)": 116.6, "ωB97M-V in C-PCM": 113.8}, "energy_without_thermal_terms_by_ωB97M-V_kJ_per_mol": 42.6, "centre": "Si2", "centre's_charge": 1.84, "centre's_neighbours": [{"atoms": "Si2–C5", "group": "CH₃, which leaves", "length_ang": 1.85, "bond_order": 0.79, "charge": -0.94}, {"atoms": "Si2–O1", "group": "OH", "length_ang": 1.666, "bond_order": 0.71, "charge": -0.89, "hydrogen_bonds_accepted": 1, "angle_from_the_leaving_atom": 118}, {"atoms": "Si2–O3", "group": "OH", "length_ang": 1.706, "bond_order": 0.62, "charge": -0.85, "hydrogen_bonds_accepted": 1, "angle_from_the_leaving_atom": 104}, {"atoms": "Si2–O4", "group": "OH", "length_ang": 1.656, "bond_order": 0.74, "charge": -0.93, "hydrogen_bonds_accepted": 0, "angle_from_the_leaving_atom": 116}, {"atoms": "Si2–F6", "group": "F", "length_ang": 2.381, "bond_order": 0.16, "charge": -0.81, "hydrogen_bonds_accepted": 0, "angle_from_the_leaving_atom": 88}], "other_changing_bonds": [{"atoms": "O3–H16", "length_ang": 1.478, "bond_order": 0.21}, {"atoms": "O7–H19", "length_ang": 1.431, "bond_order": 0.25}, {"atoms": "O8–H16", "length_ang": 1.044, "bond_order": 0.62}, {"atoms": "O8–H19", "length_ang": 1.066, "bond_order": 0.58}]}, {"point": "intermediate 2", "what": "an adduct", "molecules": "SiCH₇O₃F + 2 H₂O", "free_energy_at_25_C_kJ_per_mol": {"ωB97M-V": 29.7, "PBE0-D3(BJ)": 34.8, "r²SCAN-D4": 28.0, "LC-ωPBE-D3(BJ)": 36.8, "CCSD(T)": 33.7, "ωB97M-V in C-PCM": 31.7}, "energy_without_thermal_terms_by_ωB97M-V_kJ_per_mol": -36.1, "centre": "Si2", "centre's_charge": 1.84, "centre's_neighbours": [{"atoms": "Si2–C5", "group": "CH₃, which leaves", "length_ang": 1.859, "bond_order": 0.78, "charge": -0.93}, {"atoms": "Si2–O1", "group": "OH", "length_ang": 1.682, "bond_order": 0.69, "charge": -0.88, "hydrogen_bonds_accepted": 1, "angle_from_the_leaving_atom": 118}, {"atoms": "Si2–O3", "group": "OH₂", "length_ang": 2.021, "bond_order": 0.32, "charge": -0.72, "hydrogen_bonds_accepted": 0, "angle_from_the_leaving_atom": 87}, {"atoms": "Si2–O4", "group": "OH", "length_ang": 1.67, "bond_order": 0.73, "charge": -0.92, "hydrogen_bonds_accepted": 0, "angle_from_the_leaving_atom": 122}, {"atoms": "Si2–F6", "group": "F", "length_ang": 1.705, "bond_order": 0.52, "charge": -0.65, "hydrogen_bonds_accepted": 0, "angle_from_the_leaving_atom": 98}]}, {"point": "saddle 4", "what": "Between the two ends of its descents, Si2–C5 breaks, H11 moves from O3 to O7, H16 moves from O7 to O8 and H19 moves from O8 to C5.", "unstable_mode_per_cm": "1301i", "that_mode_mostly_changes": ["O8–H19", "C5–H19"], "free_energy_at_25_C_kJ_per_mol": {"ωB97M-V": 174.0, "PBE0-D3(BJ)": 170.0, "r²SCAN-D4": 152.8, "LC-ωPBE-D3(BJ)": 176.8, "CCSD(T)": 186.1, "ωB97M-V in C-PCM": 181.7}, "energy_without_thermal_terms_by_ωB97M-V_kJ_per_mol": 111.2, "centre": "Si2", "centre's_charge": 1.88, "centre's_neighbours": [{"atoms": "Si2–C5", "group": "CH₄, which leaves", "length_ang": 2.057, "bond_order": 0.44, "charge": -0.91}, {"atoms": "Si2–O1", "group": "OH", "length_ang": 1.674, "bond_order": 0.72, "charge": -0.92, "hydrogen_bonds_accepted": 0, "angle_from_the_leaving_atom": 114}, {"atoms": "Si2–O3", "group": "OH", "length_ang": 1.729, "bond_order": 0.58, "charge": -0.9, "hydrogen_bonds_accepted": 1, "angle_from_the_leaving_atom": 90}, {"atoms": "Si2–O4", "group": "OH", "length_ang": 1.671, "bond_order": 0.72, "charge": -0.91, "hydrogen_bonds_accepted": 0, "angle_from_the_leaving_atom": 125}, {"atoms": "Si2–F6", "group": "F", "length_ang": 1.723, "bond_order": 0.49, "charge": -0.65, "hydrogen_bonds_accepted": 0, "angle_from_the_leaving_atom": 84}], "other_changing_bonds": [{"atoms": "C5–H19", "length_ang": 1.356, "bond_order": 0.43}, {"atoms": "O8–H19", "length_ang": 1.289, "bond_order": 0.36}]}, "the products' complex"], "barrier_at_25_C_kJ_per_mol": {"ωB97M-V": 174.0, "PBE0-D3(BJ)": 170.0, "r²SCAN-D4": 152.8, "LC-ωPBE-D3(BJ)": 176.8, "CCSD(T)": 186.1, "ωB97M-V in C-PCM": 181.7}}, "a_third_path": {"mechanism": "dissociative: the bond breaks before the new group binds", "points": ["the reactants' complex", {"point": "saddle 5", "what": "Between the two ends of its descents, Si2–C5 breaks, H11 moves from O4 to F6, H16 moves from F6 to O7 and H17 moves from O7 to C5.", "unstable_mode_per_cm": "633i", "that_mode_mostly_changes": ["O7–H17", "C5–H17"], "free_energy_at_25_C_kJ_per_mol": {"ωB97M-V": 188.3, "PBE0-D3(BJ)": 177.4, "r²SCAN-D4": 161.1, "LC-ωPBE-D3(BJ)": 187.3, "CCSD(T)": 204.1, "ωB97M-V in C-PCM": 195.7}, "energy_without_thermal_terms_by_ωB97M-V_kJ_per_mol": 134.6, "centre": "Si2", "centre's_charge": 1.93, "centre's_neighbours": [{"atoms": "Si2–C5", "group": "CH₄, which leaves", "length_ang": 1.997, "bond_order": 0.44, "charge": -0.92}, {"atoms": "Si2–O1", "group": "OH", "length_ang": 1.623, "bond_order": 0.79, "charge": -0.89, "hydrogen_bonds_accepted": 0, "angle_from_the_leaving_atom": 101}, {"atoms": "Si2–O3", "group": "OH", "length_ang": 1.609, "bond_order": 0.82, "charge": -0.93, "hydrogen_bonds_accepted": 0, "angle_from_the_leaving_atom": 108}, {"atoms": "Si2–O4", "group": "OH", "length_ang": 1.608, "bond_order": 0.84, "charge": -0.94, "hydrogen_bonds_accepted": 0, "angle_from_the_leaving_atom": 110}], "other_changing_bonds": [{"atoms": "C5–H17", "length_ang": 1.255, "bond_order": 0.55}, {"atoms": "O7–H17", "length_ang": 1.477, "bond_order": 0.22}]}, {"point": "intermediate 3", "what": "an intermediate with the bond broken and nothing in its place", "molecules": "SiH₂O₃ + CH₄ + HF + 2 H₂O", "free_energy_at_25_C_kJ_per_mol": {"ωB97M-V": 129.5, "PBE0-D3(BJ)": 127.9, "r²SCAN-D4": 115.0, "LC-ωPBE-D3(BJ)": 138.7, "CCSD(T)": 135.7, "ωB97M-V in C-PCM": 127.3}, "energy_without_thermal_terms_by_ωB97M-V_kJ_per_mol": 93.2, "centre": "Si2", "centre's_charge": 1.94, "centre's_neighbours": [{"atoms": "Si2–C5", "group": "CH₄, which leaves", "length_ang": 3.134, "bond_order": 0, "charge": -0.69}, {"atoms": "Si2–O1", "group": "OH", "length_ang": 1.589, "bond_order": 0.9, "charge": -0.9, "hydrogen_bonds_accepted": 0, "angle_from_the_leaving_atom": 88}, {"atoms": "Si2–O3", "group": "O", "length_ang": 1.544, "bond_order": 1.15, "charge": -1.01, "hydrogen_bonds_accepted": 1, "angle_from_the_leaving_atom": 93}, {"atoms": "Si2–O4", "group": "OH", "length_ang": 1.582, "bond_order": 0.93, "charge": -0.9, "hydrogen_bonds_accepted": 0, "angle_from_the_leaving_atom": 92}]}, {"point": "held point 1", "what": "No lower saddle was found for this part, in which Si2–F6 forms, H10 moves from F6 to O7 and H15 moves from O7 to O4. In its place this is the structure relaxed with Si2–F6 held apart, from which DFT falls to the bonded side when it's let go.", "force_left_on_that_bond_eV_per_ang": 0.01, "free_energy_at_25_C_kJ_per_mol": {"ωB97M-V": 155.0, "PBE0-D3(BJ)": 157.6, "r²SCAN-D4": 144.2, "LC-ωPBE-D3(BJ)": 166.8, "CCSD(T)": 160.1, "ωB97M-V in C-PCM": 155.8}, "energy_without_thermal_terms_by_ωB97M-V_kJ_per_mol": 111.0, "centre": "Si2", "centre's_charge": 1.91, "centre's_neighbours": [{"atoms": "Si2–C5", "group": "CH₄, which leaves", "length_ang": 3.185, "bond_order": 0, "charge": -0.69}, {"atoms": "Si2–O1", "group": "OH", "length_ang": 1.602, "bond_order": 0.85, "charge": -0.87, "hydrogen_bonds_accepted": 0, "angle_from_the_leaving_atom": 90}, {"atoms": "Si2–O3", "group": "OH", "length_ang": 1.592, "bond_order": 0.88, "charge": -0.9, "hydrogen_bonds_accepted": 0, "angle_from_the_leaving_atom": 86}, {"atoms": "Si2–O4", "group": "O", "length_ang": 1.532, "bond_order": 1.27, "charge": -1.06, "hydrogen_bonds_accepted": 1, "angle_from_the_leaving_atom": 96}, {"atoms": "Si2–F6", "group": "FH", "length_ang": 3.28, "bond_order": 0, "charge": -0.58, "hydrogen_bonds_accepted": 0, "angle_from_the_leaving_atom": 160}]}, "the products' complex"], "barrier_at_25_C_kJ_per_mol": {"ωB97M-V": 188.3, "PBE0-D3(BJ)": 177.4, "r²SCAN-D4": 161.1, "LC-ωPBE-D3(BJ)": 187.3, "CCSD(T)": 204.1, "ωB97M-V in C-PCM": 195.7}}, "net_reaction": {"about": "That bond's reaction with the neutral reagent, between separate molecules in the continuum with no explicit water, each at 1 mol/L but for water, which is pure. Against eight measured equilibria, ωB97M-V's net reactions are 28 kJ/mol (109%) too favourable for the four in which HF replaces a borate's OH, and 6 (47%) off on average for the rest. Against the NBS tables (Wagman et al., J. Phys. Chem. Ref. Data 11, Suppl. 2, 1982), ωB97M-V in SMD hydrates a lone HF 14 kJ/mol (43%) too weakly, and a water 4 kJ/mol (16%) too strongly, which by itself makes the side with HF too high.", "smiles": "C[Si](O)(O)O + F >> C + O[Si](O)(O)F", "free_energy_at_25_C_kJ_per_mol": {"ωB97M-V": -133.4, "PBE0-D3(BJ)": -126.5, "r²SCAN-D4": -139.9, "LC-ωPBE-D3(BJ)": -127.5, "CCSD(T)": -135.2, "ωB97M-V in C-PCM": -139.3}, "energy_without_thermal_terms_by_ωB97M-V_kJ_per_mol": -130.0}, "starts_in_the_search": 8736, "series": ["Si–CH₃, with OH or F on the centre, in which what changes is the number of F groups on the centre", "Si–CH₃, with OH or OSiH₃ on the centre, in which what changes is the number of OSiH₃ groups on the centre", "Si–CH₃, with OH or CH₃ on the centre, in which what changes is the number of CH₃ groups on the centre", "Si(OH)₃ bound to an organic group, in which what changes is the group that leaves", "Si(OH)₃ bound to a bridging C, in which what changes is the group that leaves", "Si(OH)₃–CH₃ with each etchant"], "structures_ang": {"the separate cluster": ["C -1.303 -0.130 0.599", "Si 0.368 -0.042 -0.171", "O 1.531 -0.867 0.659", "O 0.465 -0.794 -1.636", "O 0.737 1.563 -0.290", "H -1.301 0.343 1.595", "H -1.620 -1.178 0.714", "H -2.048 0.391 -0.025", "H 1.711 -0.606 1.575", "H -0.128 -0.497 -2.342", "H 1.587 1.818 -0.679"], "the reactants' complex": ["O -1.308 -0.535 0.635", "Si 0.208 -0.255 1.185", "O 1.324 -1.274 0.529", "O 0.558 1.303 0.692", "C 0.244 -0.466 3.012", "F 1.898 -0.695 -2.134", "O 0.443 1.225 -2.106", "O -1.985 -0.029 -2.003", "H -1.549 -0.375 -0.307", "H 1.572 -1.161 -0.413", "H 1.422 1.667 0.943", "H 0.024 -1.510 3.287", "H -0.503 0.183 3.494", "H 1.238 -0.209 3.413", "H 1.286 0.135 -2.172", "H 0.486 1.484 -1.156", "H -0.469 0.854 -2.205", "H -2.080 -0.813 -2.568", "H -2.808 0.472 -2.123"], "saddle 1": ["O 1.590 0.584 -2.192", "Si 0.685 0.771 -0.783", "O 1.345 0.111 0.655", "O 1.309 2.369 -0.504", "C -1.120 1.263 -0.759", "F 0.111 -1.001 -1.109", "O -1.289 -2.334 0.489", "O 0.010 -1.402 2.290", "H 1.488 -0.293 -2.590", "H 1.827 0.785 1.159", "H 2.257 2.463 -0.675", "H -1.572 1.092 -1.750", "H -1.682 0.644 -0.041", "H -1.262 2.321 -0.495", "H -0.807 -1.822 -0.244", "H -0.732 -1.909 1.454", "H -2.212 -2.027 0.489", "H 0.564 -0.770 1.714", "H -0.509 -0.845 2.894"], "intermediate 1": ["O 0.268 0.993 -1.139", "Si 1.265 0.159 0.006", "O 0.410 -1.351 -0.350", "O 2.705 -0.517 -0.562", "C 0.757 0.162 1.810", "F 2.121 1.704 0.224", "O -2.171 -1.518 -0.034", "O -2.177 0.585 -1.362", "H 0.500 1.931 -1.225", "H 0.576 -1.699 -1.238", "H 3.439 0.115 -0.555", "H 0.129 -0.696 2.089", "H 0.208 1.088 2.048", "H 1.654 0.155 2.452", "H -1.137 0.803 -1.287", "H -2.306 -0.288 -0.770", "H -2.414 -1.402 0.898", "H -1.158 -1.536 -0.060", "H -2.669 1.314 -0.943"], "saddle 2": ["O -0.866 -1.033 2.343", "Si -0.568 -0.826 0.712", "O 0.974 -1.074 0.077", "O -1.826 -0.263 -0.246", "C 0.029 1.145 1.255", "F -0.989 -2.469 0.371", "O -0.217 1.591 -1.332", "O 2.024 0.406 -2.003", "H -1.229 -1.909 2.547", "H 1.118 -1.998 -0.185", "H -2.365 -0.975 -0.622", "H 0.661 1.989 0.917", "H -0.830 1.586 1.778", "H 0.706 0.680 1.985", "H 2.043 -0.137 -2.807", "H -0.093 1.248 -0.128", "H -0.966 1.030 -1.613", "H 0.608 1.222 -1.776", "H 1.787 -0.214 -1.273"], "the products' complex": ["O 1.655 -2.484 -0.156", "Si 1.775 -0.874 -0.390", "O 1.629 -0.072 1.003", "O 0.820 -0.334 -1.579", "C -1.748 -1.295 0.856", "F 3.291 -0.745 -0.929", "O 0.497 2.324 1.011", "O -1.037 1.588 -1.174", "H 0.820 -2.839 0.185", "H -0.093 2.218 0.230", "H 0.133 0.365 -1.429", "H -1.507 -0.241 1.053", "H -1.043 -1.939 1.404", "H -1.663 -1.494 -0.222", "H -2.773 -1.510 1.190", "H 1.250 0.855 1.022", "H 1.098 3.049 0.781", "H -1.912 1.239 -0.938", "H -1.191 2.191 -1.919"], "saddle 3": ["O -0.101 1.224 -0.247", "Si 0.858 0.074 0.483", "O -0.356 -1.109 0.670", "O 1.916 -0.728 -0.507", "C 1.441 0.404 2.207", "F 2.327 1.804 -0.236", "O -2.214 0.785 -1.840", "O -2.283 -1.513 -0.899", "H 0.535 1.925 -0.511", "H -0.147 -1.874 1.227", "H 2.599 -0.085 -0.778", "H 2.400 0.937 2.227", "H 1.555 -0.549 2.749", "H 0.693 1.007 2.749", "H -2.062 -2.196 -1.557", "H -1.475 -1.420 -0.245", "H -1.406 1.054 -1.322", "H -1.957 0.830 -2.775", "H -2.324 -0.570 -1.395"], "intermediate 2": ["O 0.302 1.033 -1.140", "Si 1.369 0.324 -0.051", "O 0.379 -1.397 -0.430", "O 2.645 -0.551 -0.679", "C 0.819 0.131 1.715", "F 2.291 1.744 0.145", "O -2.204 -1.508 0.055", "O -2.420 1.097 -0.660", "H 0.532 1.952 -1.347", "H 0.500 -1.745 -1.329", "H 3.459 -0.034 -0.765", "H -0.257 -0.095 1.773", "H 1.017 1.042 2.298", "H 1.356 -0.706 2.189", "H -1.459 1.119 -0.887", "H -2.883 1.233 -1.500", "H -2.405 -1.622 0.996", "H -0.607 -1.452 -0.226", "H -2.434 -0.566 -0.155"], "saddle 4": ["O 2.677 -0.542 0.344", "Si 1.012 -0.403 0.452", "O 0.801 -0.485 -1.263", "O 0.044 -1.754 0.626", "C 0.331 1.538 0.439", "F 1.087 -0.179 2.158", "O -1.765 -0.553 -2.067", "O -2.031 0.455 0.330", "H 3.136 -0.475 1.194", "H 1.359 0.112 -1.780", "H -0.785 -0.600 -1.897", "H 1.431 1.659 0.379", "H 0.054 2.078 1.354", "H -0.027 2.049 -0.467", "H -0.131 -1.988 1.548", "H -2.098 0.018 -0.581", "H -2.051 -1.471 -2.191", "H -2.259 -0.229 0.983", "H -0.786 0.769 0.439"], "saddle 5": ["O 0.409 1.225 2.517", "Si 0.179 0.475 1.096", "O -1.144 1.096 0.424", "O 0.236 -1.126 1.240", "C 1.765 1.122 0.070", "F -0.723 -2.344 -0.728", "O 0.636 -0.488 -1.810", "O -2.709 -0.636 -0.806", "H 1.173 1.006 3.074", "H -1.793 0.485 -0.046", "H -0.147 -1.707 0.496", "H 2.514 0.738 0.780", "H 2.332 1.163 -0.884", "H 1.511 2.181 0.231", "H 0.047 0.042 -2.372", "H 0.090 -1.276 -1.497", "H 1.148 0.366 -0.719", "H -2.069 -1.398 -0.808", "H -3.455 -0.923 -0.258"], "intermediate 3": ["O -1.497 -0.235 -1.210", "Si -0.024 0.296 -0.939", "O 1.180 -0.633 -0.673", "O 0.062 1.870 -1.068", "C -0.757 0.460 2.103", "F 0.962 -3.021 -0.519", "O 2.224 3.212 -0.672", "O -1.784 -2.806 -0.963", "H -1.669 -1.235 -1.119", "H 1.083 -2.003 -0.580", "H 0.933 2.378 -0.912", "H -0.924 0.538 3.188", "H -0.876 -0.591 1.801", "H -1.495 1.090 1.585", "H 0.264 0.808 1.885", "H 2.966 2.889 -1.209", "H 2.529 3.133 0.247", "H -0.871 -3.107 -0.766", "H -2.305 -3.044 -0.179"], "held point 1": ["O 0.543 -1.847 1.978", "Si 0.527 -0.712 0.847", "O -0.485 -1.054 -0.334", "O 1.441 0.514 0.937", "C -1.974 0.661 2.264", "F 2.674 -1.525 -1.494", "O 2.218 0.877 -1.665", "O -0.494 0.579 -2.402", "H -0.044 -2.620 1.918", "H 2.523 -0.541 -1.626", "H -1.894 1.158 1.286", "H -2.299 -0.381 2.132", "H -2.715 1.194 2.878", "H -1.006 0.695 2.788", "H 2.007 1.002 -0.707", "H -1.092 1.339 -2.314", "H 1.342 0.935 -2.105", "H -0.546 -0.441 -1.131", "H -0.726 0.166 -3.250"]}, "run_times": ["search by a learned potential (OrbMol-v2) plus a model of solvation, 3 runs (8 to 19 atoms): 84 to 1,002 s each on 16 vCPUs (AMD EPYC, Intel Xeon).", "convergence of saddles, with the descents to their ends, by B3LYP-D4 in C-PCM water, in PySCF, 6 runs (19 atoms): 371 to 577 s each on 4 vCPUs (AMD EPYC).", "relaxation of the lowest candidates by B3LYP-D4 in C-PCM water, in PySCF, 10 runs (2 to 19 atoms): 12 to 364 s each on 4 vCPUs (AMD EPYC, Intel Xeon).", "vibrations by B3LYP-D4 in C-PCM water, in PySCF, 11 runs (19 atoms): 162 to 306 s each on 16 vCPUs (AMD EPYC, Intel Xeon).", "def2-TZVPD single points in PySCF, in four functionals in SMD water, and in ωB97M-V also in C-PCM and a vacuum, 16 runs (2 to 19 atoms): 11 to 498 s each on 4 vCPUs (AMD EPYC, Intel Xeon).", "vibrations by B3LYP-D4 in C-PCM water, in PySCF, 5 runs (2 to 11 atoms): 7 to 157 s each on 4 vCPUs (AMD EPYC).", "search by a learned potential (OrbMol-v2) plus a model of solvation, 3 runs (2 to 8 atoms): 11 to 142 s each on 4 vCPUs (AMD EPYC)."]}